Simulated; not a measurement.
{"formula": "TaHPo2", "space_group": "R3m", "property": "electric field gradients and quadrupole couplings", "method": {"name": "r²SCAN+rVV10", "program": "dft", "known_error": "In our tests on 74 crystals, 83 quadrupole couplings of various elements lay typically 10% from the measured ones, and within 25% four times in five, though small ones can be far off."}, "notes": ["The gradients are for atoms at rest. Vzz is the tensor's principal value of largest size. A coupling is the size of eQVzz/h, for the isotope's tabulated quadrupole moment Q (Stone, IAEA, INDC(NDS)-0833, 2021). A site's number counts its element's sites in the structure's order.", "Spin–orbit coupling is left out, which can move the gradients at and beside Ta and Po. In our tests it moved some heavy elements' by next to nothing, and Bi's in Bi₂Se₃ by over half.", "We haven't compared a gradient at Po1 and Po2 with measurement, so the known error doesn't cover it.", "Our tests had no ²H.", "The remaining notes are on the crystal's structure and ground state.", "Nearly all the compounds of Po from which the hull is built are copies of like elements' compounds, so a missing competing phase is likelier than usual.", "Without spin–orbit coupling, the gap in r²SCAN+rVV10 of a compound of Pb, Bi or Po can be far wider than the real one, as it is in PbTe and Bi₂Te₃.", "With spin–orbit coupling a gap in r²SCAN+rVV10 is usually too narrow, so it needn't be nearer the real one than the gap without."], "values": {"sites": {"Ta": {"Vzz_1e21_V_per_m2": -9.95, "asymmetry": 0.0, "isotope": "181Ta", "quadrupole_coupling_size_MHz": 763, "highest_NQR_line_MHz": 163}, "H": {"Vzz_1e21_V_per_m2": -0.43, "asymmetry": 0.0, "Vzz_axis": "along c", "isotope": "2H", "quadrupole_coupling_size_MHz": 0.03, "highest_NQR_line_MHz": 0.022}, "Po1": {"Vzz_1e21_V_per_m2": -3.06, "asymmetry": 0.0}, "Po2": {"Vzz_1e21_V_per_m2": -4.42, "asymmetry": 0.0}}}, "structure": {"cell": {"a": 3.674, "c": 22.647}, "sites": [["Ta", "3a", 0, 0, 0], ["H", "3a", 0, 0, 0.3331], ["Po", "3a", 0, 0, 0.5782], ["Po", "3a", 0, 0, 0.7549]], "relaxed_in": "r²SCAN+rVV10", "starting_structure": "a guess, made by putting other elements into another crystal's structure, with its cell estimated from like compounds, by learned potentials and a fit to DFT's volumes"}, "ground_state": {"method": "r²SCAN+rVV10", "program": "dft", "energy_above_hull_meV_per_atom": 0, "magnetic_order": "none"}, "run_times": {"this_property": ["r²SCAN+rVV10 single point with electric field gradients (4 atoms, 400 k-points): 19 s on 4 vCPUs (Intel Xeon)."]}}